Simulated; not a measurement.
{"formula": "B", "space_group": "R-3m", "property": "Raman spectrum", "method": {"name": "harmonic modes at Γ, from force constants, Born charges and Raman tensors by perturbation theory in r²SCAN, with Placzek's formula for a powder's areas at 532 nm and 300 K, off resonance", "program": "The DFT code, with our own scripts for the modes, their symmetries and their areas", "known_error": "In our tests on 40 insulators, half of 110 measured Raman lines were met within 1.4%, and nine in ten within 7%; the line of largest area was the one that is measured strongest in 8 of 10 crystals (whose spectra we took from memory), and no efficiency was set against a measured one."}, "notes": ["Strongest means of largest area. Widths aren't calculated, and a narrow line may stand taller.", "The remaining notes are on the crystal's structure and ground state.", "The gap in r²SCAN is typically 20 to 30% too narrow, by our tests."], "caution": "Some of these results are doubtful; see the notes after them.", "values": {"lines_allowed_by_symmetry": 10, "strongest_line_cm-1": 808, "strongest_line_percent_of_area": 47, "strongest_line_efficiency_1e-9_per_cm_per_sr": 3000, "total_efficiency_1e-9_per_cm_per_sr": 6400, "lines": [{"frequency_cm-1": 536, "symmetry": "Eg", "area_percent_of_strongest": 9}, {"frequency_cm-1": 792, "symmetry": "Eg", "area_percent_of_strongest": 20}, {"frequency_cm-1": 808, "symmetry": "A1g", "area_percent_of_strongest": 100}, {"frequency_cm-1": 890, "symmetry": "Eg", "area_percent_of_strongest": 7, "kinetic_energy_and_motion": "stretches B–B"}, {"frequency_cm-1": 936, "symmetry": "A1g", "area_percent_of_strongest": 46, "kinetic_energy_and_motion": "stretches B–B"}, {"frequency_cm-1": 1138, "symmetry": "Eg", "area_percent_of_strongest": 6, "kinetic_energy_and_motion": "stretches B–B"}, {"frequency_cm-1": 1190, "symmetry": "A1g", "area_percent_of_strongest": 22, "kinetic_energy_and_motion": "stretches B–B"}], "other_lines_cm-1": [592, 709, 723], "optical_modes_by_where_symmetry_allows_them": {"Raman": "4A1g + 6Eg", "infrared": "3A2u + 5Eu", "neither Raman nor infrared": "2A1u + 2A2g"}, "mean_electronic_permittivity": 9.02}, "measured": ["The measured highest Raman-active phonon that isn't an LO mode is 1185 cm⁻¹, at room temperature, by Raman spectroscopy, on a single crystal (Parakhonskiy, thesis, 2012).", "A measured frequency includes anharmonicity, which a harmonic one leaves out, and a mode that the measurement doesn't see can lie higher.", "Measured on B (beta-rhombohedral, R-3m): electronic permittivity 8.4 (polycrystal, short-wavelength side of the 21 um absorption band)."], "structure": {"cell": {"a": 4.899, "c": 12.514}, "sites": [["B", "18h", 0.1185, 0.8815, 0.3914], ["B", "18h", 0.1371, 0.8629, 0.1424]], "relaxed_in": "r²SCAN", "starting_structure": "a measured one from the Crystallography Open Database"}, "ground_state": {"method": "r²SCAN", "program": "dft", "energy_above_hull_meV_per_atom": 0, "magnetic_order": "none"}, "notes_on_the_results": {"notes": ["Of the 10 lines, 7 are described in full. What is described has about 99% of the area, and takes in every line that has 3% of the strongest one's area or more.", "With a least direct gap of only 2.04 eV in r²SCAN, the Raman strengths are rough, and in our test a gap of 1.2 eV gave ZnO the wrong strongest line. They grow fast as a gap narrows, so any error in the gap shows in them, and a laser of 2.33 eV that is near the real gap, or above it, gives other strengths, by resonance.", "A separate calculation of its harmonic spectrum, by frozen waves, found no imaginary mode at its own wavevectors.", "The remaining notes are on the crystal's structure and ground state.", "Learned potentials relaxed some other structures of this formula and put them higher, and DFT didn't calculate them, so one may still be lower."]}, "run_times": {"this_property": ["r²SCAN DFPT Γ-point phonons, permittivity and Born charges with their ground state (12 atoms, 6×6×6 k-mesh, 6×6×6 k-mesh for the field's response in a reduced basis): 89 s on 16 vCPUs (Intel Xeon).", "r²SCAN DFPT Raman tensors and χ⁽²⁾ with their ground state (12 atoms, 5×5×5 k-mesh, 8×8×8 k-mesh for the field's response in a reduced basis): 1.7 min on 16 vCPUs (AMD EPYC).", "Together these used 51 vCPU-minutes."]}}